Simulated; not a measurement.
{"property": "capture of carriers at a defect's level", "host": "α-quartz SiO₂", "formula": "SiO2", "space_group": "P3_221", "defect": "C on a site of Si next to an interstitial F", "symbol": "C_Si–F_i", "level": "(-2/-3)", "method": "Every value is calculated by DFT, and not measured, in our plane-wave PAW DFT code. Each is under its method's name: the screened hybrid HSE06; DD-r²SCAN, which is r²SCAN with a share of 1/ε∞ = 0.417 of unscreened exact exchange; the middle-range hybrid HISS; or plain r²SCAN, whose gap is too narrow. The cell has 144 sites, on r²SCAN's lattice, with one mean-value k-point and smooth cutoffs centred on 510 eV (HSE06 and HISS) and 570 eV (DD-r²SCAN and r²SCAN). Each charge's start came from a search of many sites, shapes and spins in r²SCAN and HSE06, on an earlier build. HSE06 relaxed those starts. To find two states that a downhill path joins, one charge's structure is then given the other charge and relaxed. Each method relaxed both states at those spins, and followed each along the line through the minima, with closed shells kept unpolarised. Lower electronic states were searched for at both minima's structures, and not at the other points. The points take a looser SCF tolerance than the default, which moved a test's energy by under 0.2 meV. Where the carrier leaves its orbital on the defect, the difference of the two curves is extended as a straight line. Levels have Kumagai and Oba's correction (Phys. Rev. B 89, 195205), and count from that method's own band edges. The ions beyond the cell are added, as a second vibration that a point charge displaces, to the relaxation energies, Huang–Rhys factors, light, barriers and cross-sections. Cross-sections follow Alkauskas, Yan and Van de Walle (Phys. Rev. B 90, 075202), on each method's anharmonic curves. All take HSE06's electron–phonon coupling with the bands within 26 meV of the edge, uncorrected for the cell's charge, and a point charge's Sommerfeld factor at HSE06's harmonic mean mass. That analysis is by our own code. There is no spin–orbit coupling, dispersion term, vibrational entropy or narrowing of the gap by vibrations.", "lab_check": {"result": "This kind missed most of the marks that were set before it was compared with measurements. Only its levels passed. The figures are HSE06's, mostly for Si, Ge and GaN, and no gate oxide or silicon nitride was checked.", "levels": "Passed in HSE06 and DD-r²SCAN, and missed in the other two. 55 of 57 were found, and missed by 0.13 eV on average (10% of the gap), and by up to 0.67. DD-r²SCAN's missed by 0.13, HISS's by 0.18 and r²SCAN's by 0.28. Differences within a host missed by 0.14 eV, which is 90% of their mean size, though those over 0.2 eV had the right sign in 93% of pairs. The only three in oxides (Ga₂O₃ and ZnO) were all about 0.4 eV too shallow (34 to 71% of their depth). HSE06's gaps of GaN and AlN are 8% too narrow, and the other hybrids' 5 to 16% too wide. Oxides' gaps may be further off.", "relaxation_energies": "Missed. 20 were too large by 0.17 eV on average (53% of the measured mean), as an offset and not a factor, and the other hybrids' were larger still. In GaN about 0.07 eV of that comes from how the measured ones are defined. Changes within a host were good to 28%, and those over 0.1 eV had the right sign in 96% of pairs. Ten phonon energies were 37% too low, largely as they leave out the ions beyond the cell.", "light": "Missed. All 16 energies were too low, by 0.45 eV on average (17%; DD-r²SCAN's missed by 12% and HISS's by 11%) and by up to 1.3 in ZnO, though changes over 0.2 eV within a host all had the right sign. Ten widths in GaN were within 11% on average, but their order was unreliable.", "cross_sections": "Missed badly. 30 of 44 got a value. The 16 that release under three times their relaxation energy were off by a median factor of 10, and by up to 10⁵. The other 14 were off by a median factor of about 6,000, and by up to 10¹⁰ or more, nearly all too low, as were all 7 at attractive centres.", "barriers": "Missed. The cross-sections' own had a value for only 11, which missed by 0.02 eV on average, or as much as their size. Of the 16 classical barriers on the curves, 8 were under 0.1 eV, and the rest were 0.12 to 2.3 eV. So a high barrier or a small cross-section here doesn't show that the real capture is slow."}, "known_error": "A random sample, of 69 levels of 25 defects, was repeated in HSE06 in a cell about twice as large, at one k-point. In gaps over 2 eV the levels moved by 0.3% of the gap on average, the relaxation energies by 1.5% of their mean and the barriers by 5% of theirs. In narrower gaps those were 1.3%, 7% and 27%, the last mostly in a few cases. Cross-sections typically moved under twofold, but at worst by over 10⁵ (in Ge). By the later, fuller set of those repeats, about one in nine distances between the minima, and one in seven Huang–Rhys factors, moved by 10% or more. Searching 26 crossings in all coordinates changed their barriers by about 20% of their mean, and lowered 5 by over 0.1 eV. In a small cell, VASP's HSE06 repeated 172 sums of the two relaxation energies to 0.3% of their mean in the wider gaps, and to 0.5% in the narrower. In one more it ended in another electronic state, and was 55% higher. A barrier that rests on an extended curve is rough. Searching 61 defects again, with three times the random moves, found a lower state at 7 of their 183 stable charges (4%).", "definitions": "Q is the mass-weighted distance along the straight line from the higher charge's minimum (x = 0) to the lower's (x = 1). A charge's relaxation energy is its energy at the other's structure above its own minimum. Its phonon energy is from the cell's curvature along Q about that minimum, and its Huang–Rhys factor counts the phonons in its relaxation. A barrier on the curves is the least classical energy at which the two states meet, with the carrier at its band's edge. Tunnelling or a crossing off the line can make a real activation energy far lower, and a repulsive centre's field adds to it. Marcus's is (released − λ)²/4λ, for the mean relaxation energy λ, where the two are within twofold. A capture is inverted if it releases more than the final charge's relaxation energy. Light's energies are vertical ones, between the level and that band's edge. They're given where they lie in the gap and both charges keep the carrier on the defect, and don't show that it glows. A width is at half height, for a Gaussian. It takes one vibration along the line for all those in the cell, and so is narrower than they would give wherever soft and stiff ones both take part. A cross-section is for direct capture by many phonons alone, into one final structure, and is the coefficient over √(3kT/m), with the density-of-states mass. It leaves out capture through excited or hydrogen-like states, other vibrations, Auger capture and light, so a real one can be far larger. The carrier is taken to be in its band, though many oxides trap holes by themselves. A host's atom between the sites, with an empty site beside it, has sometimes just swung aside by about 1 Å, with its bonds whole. A small v is a vacancy.", "notes_with_values_in_HSE06_unless_they_name_another_method": ["Some of these results are doubtful; see the notes after them."], "band_gap_eV": {"HSE06": 7.82, "DD-r²SCAN": 10.58, "HISS": 8.97, "r²SCAN": 6.61}, "level_above_valence_band_eV": {"HSE06": 7.1, "DD-r²SCAN": 9.24, "HISS": 8.13, "r²SCAN": 6.15}, "distance_between_the_minima_u½Å": {"HSE06": 15.0, "DD-r²SCAN": 15.37, "HISS": 15.27, "r²SCAN": 14.75}, "longest_move_of_an_atom_Å": {"HSE06": 1.61, "DD-r²SCAN": 1.72, "HISS": 1.71, "r²SCAN": 1.58}, "part_of_each_relaxation_energy_from_ions_beyond_the_cell_eV": 0.33, "states": [{"charge": -2, "net_spin_μB": 1, "structure_in_HSE06": "One O lies between the sites, with 1 C at 1.33 Å, 1 Si at 1.69 Å and 1 O at 2.21 Å. One F lies between the sites, with 1 Si at 1.69 Å. One C lies 0.47 Å from a 4-fold site of Si, with 3 O at 1.33 to 1.40 Å. A 2-fold site of O is empty, 1.18 Å from the O, 1.65 Å from the F and 1.65 Å from the C.", "relaxation_energy_eV": {"HSE06": 3.33, "DD-r²SCAN": 4.06, "HISS": 3.89, "r²SCAN": 2.94}, "phonon_energy_meV": {"HSE06": 39, "DD-r²SCAN": 40, "HISS": 40, "r²SCAN": 37}, "Huang_Rhys_factor": {"HSE06": 80.0, "DD-r²SCAN": 96.0, "HISS": 91.0, "r²SCAN": 74.0}}, {"charge": -3, "net_spin_μB": 0, "structure_in_HSE06": "One O lies between the sites, with 1 C at 1.23 Å, 1 Si at 1.89 Å and 3 O at 2.21 to 2.38 Å. One F lies 0.70 Å from a 2-fold site of O, with 1 Si at 1.62 Å. One C lies between the sites, with 2 O at 1.23 to 1.33 Å and 1 Si at 2.01 Å. A 4-fold site of Si is empty, 2.83 Å from the O, 1.95 Å from the F and 1.92 Å from the C.", "relaxation_is_a_rough_one_from_an_extended_curve_in": "HSE06 and r²SCAN", "relaxation_energy_eV": {"HSE06": 3.32, "DD-r²SCAN": 3.58, "HISS": 3.47, "r²SCAN": 3.28}, "phonon_energy_meV": {"HSE06": 42, "DD-r²SCAN": 43, "HISS": 43, "r²SCAN": 41}, "Huang_Rhys_factor": {"HSE06": 74.0, "DD-r²SCAN": 78.0, "HISS": 76.0, "r²SCAN": 75.0}}], "electron_capture": {"reaction": "C_Si–F_i(-2) + e⁻ → C_Si–F_i(-3)", "centre": "repulsive", "energy_released_eV": {"HSE06": 0.72, "DD-r²SCAN": 1.34, "HISS": 0.85, "r²SCAN": 0.45}, "barrier_on_the_curves_eV": {"HSE06": "not found, as too few points count", "DD-r²SCAN": "over 2.5", "HISS": "not found, as too few points count", "r²SCAN": "not found, as too few points count"}, "Marcus's_barrier_eV": {"HSE06": 0.51, "DD-r²SCAN": 0.4, "HISS": 0.54, "r²SCAN": 0.57}, "absorbed_light_that_frees_the_carrier_eV": {"HSE06": 4.05, "DD-r²SCAN": 5.4, "HISS": 4.74, "r²SCAN": 3.4}, "no_cross_section": "No usable electron–phonon coupling was obtained."}, "hole_capture": {"reaction": "C_Si–F_i(-3) + h⁺ → C_Si–F_i(-2)", "centre": "attractive", "energy_released_eV": {"HSE06": 7.1, "DD-r²SCAN": 9.24, "HISS": 8.13, "r²SCAN": 6.15}, "barrier_rests_on_an_extended_curve_in": "DD-r²SCAN, HISS and r²SCAN", "barrier_on_the_curves_eV": {"HSE06": "not found, as too few points count", "DD-r²SCAN": "over 2.5"}, "Marcus's_barrier_eV": {"HSE06": 1.08, "DD-r²SCAN": 1.93, "HISS": 1.34, "r²SCAN": 0.74}, "emitted_light_eV": {"HSE06": 3.78, "DD-r²SCAN": 5.19, "HISS": 4.24, "r²SCAN": 3.21}, "no_cross_section": "No usable electron–phonon coupling was obtained."}, "agreement_between_methods": {"the_level_lies": {"in the gap's upper half": "HSE06, DD-r²SCAN, HISS and r²SCAN"}, "the_electron's_capture_is": {"not inverted": "HSE06, DD-r²SCAN, HISS and r²SCAN"}, "the_hole's_capture_is": {"inverted": "HSE06, DD-r²SCAN, HISS and r²SCAN"}, "range_of_λ_among_the_hybrids_as_percent_of_its_mean": 14}, "atoms_in_HSE06": {"orbital_that_takes_the_carrier": "By Löwdin's projections at x = 0.5 and one k-point, which can make like atoms differ, it has 45% on C1 (mostly p), 16% on O1 (mostly p) and 10% on Si1 (mostly p), and 1% on the half of the atoms that is furthest from the defect.", "bonds_and_near_distances_that_change_most_Å_from_-2_to_-3": ["Si3–O1 3.437 → 1.891", "O3–C1 1.395 → 2.883", "Si1–O1 1.693 → 2.771", "Si1–C1 2.795 → 2.014", "O1–C1 1.327 → 1.232", "Si2–O3 1.622 → 1.539"], "columns": "atom | place at x = 0, in Å from the defect's middle | move to x = 1, in Å | moments at x = 0 and 1, in μB | Bader charges likewise", "nearest_atoms": ["F1 | -1.53 0.74 0.06 | 1.39 0.15 -0.80 | 0.00 0.00 | -0.89 -0.88", "C1 | 0.97 -0.92 -0.44 | -0.24 0.35 1.46 | 0.58 0.00 | 1.81 1.16", "O1 | 0.49 -0.28 0.61 | -0.51 -0.98 1.09 | 0.12 0.00 | -1.43 -1.37", "O2 | 2.15 -1.52 -0.13 | -0.28 0.45 0.71 | 0.07 0.00 | -1.46 -1.42", "O3 | 0.08 -1.79 -1.06 | -0.22 -0.61 0.04 | 0.09 0.00 | -1.44 -1.60", "Si1 | -0.16 1.26 0.89 | 0.31 0.09 -0.10 | 0.01 0.00 | 3.36 3.31", "O4 | 1.33 1.79 1.59 | 0.20 0.09 -0.02 | 0.00 0.00 | -1.66 -1.67", "O5 | 1.86 -0.25 -2.67 | 0.31 -0.06 0.28 | 0.06 0.00 | -1.59 -1.60", "Si2 | 0.06 -2.71 -2.40 | -0.11 -0.29 -0.04 | 0.01 0.00 | 3.34 3.29", "Si3 | 0.02 -2.92 2.76 | -0.01 0.05 -0.07 | 0.00 0.00 | 3.35 3.35"]}, "curves_in_HSE06": {"columns": "x | Q in u½Å | the cell's energy in eV above its own minimum, of C_Si–F_i(-2) | of C_Si–F_i(-3). Brackets mark a point that the curve leaves out, as one charge's electrons are changing their state there or before it, and a dash one that wasn't obtained.", "points": ["-0.22 | -3.36 | 2.605 | (5.565)", "-0.17 | -2.52 | 1.412 | (4.389)", "-0.11 | -1.71 | 0.616 | (3.591)", "-0.06 | -0.97 | 0.188 | (3.144)", "0.00 | 0.00 | 0.000 | (2.905)", "0.10 | 1.50 | 0.366 | 3.098", "0.20 | 3.00 | 1.248 | 3.614", "0.30 | 4.50 | 2.355 | 4.142", "0.40 | 6.00 | 3.425 | 4.539", "0.50 | 7.50 | 4.187 | 4.603", "0.60 | 9.00 | 4.447 | 4.093", "0.70 | 10.50 | 4.235 | 2.985", "0.80 | 12.00 | 3.824 | 1.601", "0.90 | 13.50 | (3.285) | 0.454", "1.00 | 15.00 | (2.997) | 0.000", "1.06 | 15.85 | (3.204) | 0.167", "1.11 | 16.61 | (3.679) | 0.611", "1.16 | 17.41 | (4.504) | 1.412", "1.22 | 18.23 | (5.725) | 2.617"]}, "host_crystal": {"primitive_cell_Å": ["4.9192 0.0000 0.0000", "-2.4596 4.2602 0.0000", "0.0000 0.0000 5.4160"], "supercell_matrix": [[-2, 1, 0], [-2, -3, 0], [2, 1, 2]], "nearest_image_Å": 13, "means_over_directions_in_r²SCAN": {"optical_permittivity": 2.4, "static_permittivity": 4.5, "mean_longitudinal_optical_phonon_meV": 124}, "masses_of_one_band_and_valley_in_HSE06": {"electron": {"density_of_states": 0.49, "harmonic_mean": 0.49}, "hole": {"density_of_states": 4.2, "harmonic_mean": 3.0}}}, "notes_on_the_results": {"notes_with_values_in_HSE06_unless_they_name_another_method": ["In C_Si–F_i(-3), C has left its site.", "At the other charge's structure C_Si–F_i(-3) has a lower electronic state than the one whose values are given: by 0.68 eV in DD-r²SCAN (net spin 0 μB) and 0.52 eV in HISS (net spin 0 μB).", "In C_Si–F_i(-3) an atom has taken another's site.", "In the search for starts this pair at -2 and -3 lay above its separated parts at every Fermi level, so there it isn't bound, and would last only while they can't move.", "In HSE06, DD-r²SCAN, HISS and r²SCAN the charge correction of C_Si–F_i(-3) is large or fits poorly, so the level is less sure.", "In HSE06, DD-r²SCAN, HISS and r²SCAN the carrier changes its orbital on the defect between the minima. The curves keep to one orbital, so barriers beyond that change are less sure.", "In HSE06, DD-r²SCAN, HISS and r²SCAN a curve has a hump between the minima, so the straight line is a poor path, and its barriers, phonon energies and cross-sections may be far off.", "In DD-r²SCAN the bound on the electron's barrier holds only on this straight line. Two parabolas with the mean relaxation energy would cross at under half that height, so a bent path may be far lower.", "A level that involves a strongly relaxed state can depend on the cell. "]}, "run_times": ["HSE06 relaxation and search for lower electronic states in our DFT code, 3 runs (145 atoms): 20 to 34 s each on one H100.", "HSE06 in our DFT code: both charges' relaxations, the points of both curves, and the searches for lower electronic states (145 atoms): 178 s on one H100.", "HSE06 relaxation of the perfect supercell, and band edges in the primitive cell, in our DFT code (144 atoms): 15 s on one H200.", "HSE06 electron–phonon couplings with the band edges in our DFT code (145 atoms): 57 s on one H100.", "DD-r²SCAN in our DFT code: both charges' relaxations, the points of both curves, and the searches for lower electronic states (145 atoms): 325 s on one H100.", "DD-r²SCAN relaxation of the perfect supercell, and band edges in the primitive cell, in our DFT code (144 atoms): 16 s on one H200.", "HISS in our DFT code: both charges' relaxations, the points of both curves, and the searches for lower electronic states (145 atoms): 256 s on one H100.", "HISS relaxation of the perfect supercell, and band edges in the primitive cell, in our DFT code (144 atoms): 24 s on one H200.", "r²SCAN in our DFT code: both charges' relaxations, the points of both curves, and the searches for lower electronic states (145 atoms): 873 s on 32 vCPUs (AMD EPYC 9755).", "r²SCAN relaxation of the perfect supercell, and band edges in the primitive cell, in our DFT code (144 atoms): 10 s on 32 vCPUs (AMD EPYC)."]}